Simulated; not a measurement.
{"formula": "AgFeSi2O6", "space_group": "C2/c", "property": "magnetic ground state among collinear orders", "method": {"name": "r²SCAN+U (U = 2.5 eV on Fe)", "program": "dft", "known_error": "On oxides and halides with a U in our tests, it told rightly whether a magnet has a net moment or is an antiferromagnet in 158 of 184, missed measured ordered moments by 0.3 μB on average, and gave an order to 10 of 11 that really have none. Its competing phases and elements may have used any of our builds. Put on one zero, their energies agreed within 0.13 meV per atom in nine of ten, but about one magnetic run in fifty ended in another state."}, "notes": ["The moments are spins alone, and a site's is that within a sphere whose radius is about 0.4 of its atom's shortest bond.", "A label such as O3 counts that element's sites, in the structure's order.", "In our tests on oxides, the gap in r²SCAN with a U missed measured ones by 0.5 eV on average, and was about as often too wide as too narrow."], "caution": "Some of these results are doubtful; see the notes after them.", "values": {"magnetic_order": "antiferromagnetic", "kind_of_order_is_decided_in_this_method": true, "net_moment_μB_per_formula_unit": 0.0, "site_moments_μB": {"Fe": [4.01, -4.01], "O3": [0.1, -0.1]}, "list_of_orders": [{"order": "the ground state's order (spins opposed in all of the Fe–Fe pairs at 3.26 Å and none at 5.49 Å)", "energy_meV_per_magnetic_atom": -11.7}, {"order": "spins opposed in all of the Fe–Fe pairs at 3.26 Å and half at 5.49 Å", "energy_meV_per_magnetic_atom": -10.8}, {"order": "spins opposed in all of the Fe–Fe pairs at 3.26 Å and all at 5.49 Å", "energy_meV_per_magnetic_atom": -10.1}, {"order": "spins opposed in half of the Fe–Fe pairs at 3.26 Å and half at 5.49 Å", "energy_meV_per_magnetic_atom": -9.0}, {"order": "parallel spins", "energy_meV_per_magnetic_atom": 0}]}, "structure": {"cell": {"a": 9.736, "b": 8.952, "c": 5.335, "beta": 106.89}, "sites": [["Ag", "4e", 0, 0.2037, 0.25], ["Fe", "4e", 0, 0.6055, 0.25], ["Si", "8f", 0.211, 0.0874, 0.7742], ["O", "8f", 0.1143, 0.429, 0.132], ["O", "8f", 0.1509, 0.0069, 0.9981], ["O", "8f", 0.1456, 0.2527, 0.7164]], "relaxed_in": "r²SCAN+U (U = 2.5 eV on Fe)", "starting_structure": "a calculated one from the Open Quantum Materials Database"}, "ground_state": {"method": "r²SCAN+U", "program": "dft", "energy_above_hull_meV_per_atom": 32}, "notes_on_the_results": {"notes": ["By their coarse meshes of k-points, the list's energies can be several meV off.", "Spins are opposed in all of the Fe–Fe pairs at 3.27 Å. The spins form alternating (1 0 −1) layers, 2.6 Å apart.", "This is the lowest state found from 11 collinear starts. The list's distances and energies, per Fe, are from rougher runs with fewer k-points, on the structure relaxed from parallel spins. With the two compared states relaxed and with the full k-points, this state lies 12.6 meV per Fe below parallel spins. The list leaves out further states, from −8.2 up."]}}